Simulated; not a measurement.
{"formula": "Fe4Ru8Ga3Ge", "space_group": "R-3m", "property": "Mössbauer parameters", "of": {"nucleus": "99Ru"}, "method": {"name": "r²SCAN", "program": "dft", "known_error": "In our tests its isomer shifts missed 11 measured ones by 0.06 mm/s on average, of a range of 1.9."}, "notes": ["The parameters are for atoms at rest. Velocities are for the γ ray of 89.4 keV. The coupling is eQVzz, for the excited level's tabulated quadrupole moment Q of +231 mb (Stone, IAEA, INDC(NDS)-0833, 2021). A site's number counts its element's sites in the structure's order.", "The hyperfine field rests on the calculated magnetic order, leaves out its orbital and dipolar parts, which can be as large, and isn't given as a value. In our tests on two oxides, with parallel spins, it was 0.9 and 2.9 times the measured one.", "The isomer shift is against Ru metal, from the density at the nucleus by a straight line that is fitted to the measured shifts of 11 sites. Four of those are complex ions, which we calculated in salts of our own choice. We haven't compared this nucleus's calculated couplings with measured ones.", "The gradients are those of the magnetic state, whose order, uneven filling of the orbitals or slight distortion can give a site a gradient or an asymmetry that the structure's symmetry forbids.", "The remaining notes are on the crystal's structure and ground state.", "r²SCAN can give a metal moments that are too large, or that the real one lacks, and can choose the wrong order."], "values": {"sites": {"Ru1": {"isomer_shift_mm_per_s": -0.4, "quadrupole_coupling_mm_per_s": 0.07, "Vzz_1e21_V_per_m2": 0.96, "asymmetry": 0, "Vzz_axis": "along c (along its bonds to Fe and Ga)", "contact_hyperfine_field_T": null}, "Ru2": {"isomer_shift_mm_per_s": -0.47, "quadrupole_coupling_mm_per_s": -0.01, "contact_hyperfine_field_T": null}, "Ru3": {"isomer_shift_mm_per_s": -0.4, "quadrupole_coupling_mm_per_s": 0.06, "Vzz_1e21_V_per_m2": 0.82, "asymmetry": 0, "Vzz_axis": "along c (along its bonds to Fe and Ga)", "contact_hyperfine_field_T": null}, "Ru4": {"isomer_shift_mm_per_s": -0.42, "quadrupole_coupling_mm_per_s": 0.1, "Vzz_1e21_V_per_m2": 1.35, "asymmetry": 0, "Vzz_axis": "along c (along its bonds to Fe and Ge)", "contact_hyperfine_field_T": null}}, "mean_isomer_shift_mm_per_s": -0.42}, "structure": {"cell": {"a": 4.204, "c": 41.357}, "sites": [["Fe", "6c", 0, 0, 0.1241], ["Fe", "6c", 0, 0, 0.3749], ["Ru", "6c", 0, 0, 0.0626], ["Ru", "6c", 0, 0, 0.1868], ["Ru", "6c", 0, 0, 0.3125], ["Ru", "6c", 0, 0, 0.4381], ["Ga", "3a", 0, 0, 0], ["Ga", "6c", 0, 0, 0.2499], ["Ge", "3b", 0, 0, 0.5]], "relaxed_in": "r²SCAN", "starting_structure": "a calculated one, made by putting other elements into a structure from the Materials Project or the Crystallography Open Database and relaxing it with the learned potential PET-OMat"}, "ground_state": {"method": "r²SCAN", "program": "dft", "energy_above_hull_meV_per_atom": 0, "magnetic_order": "antiferromagnetic"}, "notes_on_the_results": {"notes": ["At Ru1, a coarser mesh of k-points changes the quadrupole coupling by 0.01 mm/s.", "At Ru1 the calculation gives a contact hyperfine field of size 10.6 T.", "At Ru2, a coarser mesh of k-points changes the quadrupole coupling by 0.01 mm/s.", "So its gradient, in 10²¹ V/m², isn't given as a value: Vzz = −0.099 along c (along its bonds to Fe and Ga) and η = 0.", "At Ru2 the calculation gives a contact hyperfine field of size 11.2 T.", "At Ru3, a coarser mesh of k-points changes the quadrupole coupling by 0.01 mm/s.", "At Ru3 the calculation gives a contact hyperfine field of size 10.6 T.", "At Ru4 the calculation gives a contact hyperfine field of size 12.4 T.", "By Löwdin's projections, Ru1's d orbitals hold 7.49 electrons, and dxy + dx²−y² − (dxz + dyz)/2 − dz² is +0.04, with z along the axis of Vzz; Ru3's d orbitals hold 7.49 electrons, and dxy + dx²−y² − (dxz + dyz)/2 − dz² is +0.03, with z along the axis of Vzz; Ru4's d orbitals hold 7.51 electrons, and dxy + dx²−y² − (dxz + dyz)/2 − dz² is +0.03, with z along the axis of Vzz. These counts move charge from anions to cations, so they compare only between sites with like neighbours, and to about 0.03 electron. A positive imbalance makes Vzz more positive, but uneven p orbitals, which aren't counted, often outweigh it."]}, "run_times": {"this_property": ["r²SCAN single point with electric field gradients, 2 runs (16 atoms, spin-polarised): 85 s (432 k-points) and 2.8 min (1,024 k-points) on 16 vCPUs (AMD EPYC).", "r²SCAN single point (16 atoms, 1,024 k-points, spin-polarised): 2.6 min on 16 vCPUs (AMD EPYC).", "Together these used 1.8 vCPU-hours."]}}